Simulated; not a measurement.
{"step": "Si(CH3)(OC(CH3)(CHC(CH3)(O)))* → SiOC(CH3)(CHC(CH3)(O))* + CH3*", "face": "Ru(0001)", "about": "Part of a network of reactions for the thermal atomic layer deposition of Ru on itself. The slab was cut from the crystal at rev-vdW-DF2's lattice (a = 2.711, c = 4.276 Å), and is 6.4 Å thick, with its lowest 50% of atoms held. In rev-vdW-DF2's tests of this slab with Cl, CO and an adatom, a finer k-mesh than the energies' moved an energy of adsorption by up to 0.01 eV (0.5%), a wider cell (where the site was the same) by 0.01 eV (0.6%), and more held layers by 0.07 eV (3.3%), where the percentages are of those energies' mean size.", "method": "Plane-wave PAW DFT in our DFT code. rev-vdW-DF2 made the structures and vibrations, from starts that learned potentials proposed, and r²SCAN+rVV10, optB88-vdW and RPBE are single points on those structures. optB88-vdW is close kin to rev-vdW-DF2, so their agreement shows little, and RPBE has no dispersion, so it binds large fragments too weakly. A star marks what is adsorbed. Each fragment is alone in its cell on a clean face, where a film that grows is crowded and rough. Energies are electronic, with no zero-point energy unless they say so. The slab is Ru64, with its lowest 32 atoms held, in a cell of 1.02 nm² by 25 Å, with a dipole correction. Its k-mesh is 2×2 shifted for structures and 3×3 shifted for energies, which are extrapolated from a Gaussian smearing of 0.2 eV. Each energy had a search for lower electronic states. rev-vdW-DF2's also tested for a magnet, and the other methods have spin only where it found one. Wavenumbers are with the slab held still, so by the reduced mass the stretch of a bond to one of its atoms is too low, by up to about half where that atom is much the lighter. Reactants and products are each at their lowest found, and apart, from runs that aren't among those timed here. Atoms count as bonded within 1.22 times the sum of their covalent radii plus 0.1 Å, and hollows of different stacking aren't told apart.", "search": "The learned potential PET-MAD began 18 scans and 40 guesses with the bonds half made, and refined the lowest, which it also tried at 24 other places. Another learned potential climbed from 32 copies of the lowest tops. DFT tried 3 of the lowest paths, and a lower one may exist. Moves between sites and conformers are taken to be faster than the step. One calculator jumped between all these structures, which is the likely cause of any warning on its trajectory's energy.", "known_errors": ["Against 15 barriers of small molecules on Ru, Rh, Ir and NiAl, derived from measurements (three are those of functionals that match molecular beams, one of them RPBE), the mean absolute error was 0.41 eV (46% of the mean size) in rev-vdW-DF2, 0.50 (55%) in r²SCAN+rVV10, 0.35 (39%) in optB88-vdW and 0.16 (18%) in RPBE. On average rev-vdW-DF2 put the 7 from the gas 0.56 eV (77%) too low, the 5 splittings on the surface 0.29 eV (31%) too low and the 3 recombinations 0.28 eV (22%) too high. In rev-vdW-DF2, 29 differences between them of over 0.2 eV (0.87 on average) were 58% off, and 86% had the right sign. So rev-vdW-DF2 missed our pass mark (0.2 eV and 25%, with differences under 50% off and 85% right in sign). RPBE met it. Trends between faces are barely tested. No measured case had a halogen, a precursor or a large ligand, or was on Mo or a silicide.", "A random 162 steps were searched again on PET-MAD alone, about three times as hard and from another seed. In rev-vdW-DF2 its top was over 0.1 eV lower (about 14% of a typical barrier) in 24, and that much higher in 11. Only 10 of the lower ones were converged saddles that lead to the products, and those were at most 0.5 eV lower.", "As a test of the program alone, VASP made r²SCAN+rVV10 single points on the same structures for 1099 steps of smaller fragments without spin. Its barriers differed from our DFT code's by a mean 0.004 eV (0.6% of their mean size), and by at most 0.03."], "outcome": "The top is a saddle that was converged on DFT's forces, with a negative curvature along its mode. DFT relaxations from its two sides gave the structures before and after it. Those could stop at 0.05 eV/Å, so either may be a shelf and no true minimum.", "top_above_the_reactants_eV": {"rev-vdW-DF2": 1.42, "r²SCAN+rVV10": 1.44, "optB88-vdW": 1.47, "RPBE": 1.7, "range": "0.28 eV, 19% of their mean size (0.05 eV without RPBE)"}, "reaction_energy_eV": {"rev-vdW-DF2": 0.34, "r²SCAN+rVV10": 0.35, "optB88-vdW": 0.49, "RPBE": 0.6, "range": "0.26 eV, 58% of their mean size (0.15 eV without RPBE)", "signs": "agree"}, "rates": {"about": "By transition-state theory, at kT/h over the highest in free energy of the top and the two sides, with no tunnelling, diffusion or count of equivalent paths. Where two fragments meet, a constant is per site, and is to be multiplied by both coverages. The adsorbate's atoms vibrate harmonically on a rigid slab, with imaginary modes and those under 50 cm⁻¹ raised to that, which understates the entropy of what is loosely bound.", "°C": [200, 300, 400], "forward": {"rev-vdW-DF2_zero_point_change_to_the_top_eV": -0.06, "rev-vdW-DF2_prefactor_over_the_top_at_300_°C_per_s": "3.9e+12", "log10_rate_constant_per_s": {"rev-vdW-DF2": [-1.9, 0.7, 2.5], "r²SCAN+rVV10": [-2.1, 0.5, 2.3], "optB88-vdW": [-2.5, 0.2, 2.1], "RPBE": [-4.9, -1.8, 0.3], "range": [3.0, 2.5, 2.2], "range_without_RPBE": [0.6, 0.5, 0.4]}}, "backward": {"rev-vdW-DF2_zero_point_change_to_the_top_eV": 0.02, "rev-vdW-DF2_prefactor_over_the_top_at_300_°C_per_s": "9.8e+12", "log10_rate_constant_per_s": {"rev-vdW-DF2": [1.3, 3.4, 4.8], "r²SCAN+rVV10": [1.1, 3.2, 4.7], "optB88-vdW": [2.3, 4.2, 5.5], "RPBE": [1.0, 3.1, 4.6], "range": [1.3, 1.1, 0.9], "range_without_RPBE": [1.2, 1.0, 0.8]}}}, "in_rev-vdW-DF2": {"apart": {"Si(CH3)(OC(CH3)(CHC(CH3)(O)))*": "Si to 3 Ru; O to 1 Ru (×2); C to 1 Ru (×2)", "CH3*": "C to 3 Ru", "SiOC(CH3)(CHC(CH3)(O))*": "C to 1 Ru (×2); O to 2 Ru; C to 2 Ru; Si to 3 Ru"}, "along_the_path": {"before": {"eV_against_the_top_on_the_structures_mesh": -1.37, "parting_C1–Si5_Å": 1.88, "bonded": "Si to 3 Ru; O to 1 Ru (×2); C to 1 Ru (×2)"}, "top": {"eV_against_the_top_on_the_structures_mesh": 0.0, "parting_C1–Si5_Å": 2.41, "bonded": "C to 1 Ru (×3); Si to 3 Ru; O to 1 Ru (×2)"}, "after": {"eV_against_the_top_on_the_structures_mesh": -0.45, "parting_C1–Si5_Å": 3.17, "bonded": "C to 3 Ru; H to 1 Ru (×2); Si to 3 Ru; O to 1 Ru (×2); C to 1 Ru (×2)"}}, "at_the_top": {"bonds_to_the_slab_Å": {"C1–Ru(s)": [2.27], "Si5–Ru(s)": [2.26, 2.34, 2.58], "O6–Ru(s)": [2.27], "C7–Ru(s)": [2.21], "C12–Ru(s)": [2.22], "O19–Ru(s)": [2.06]}, "own_bonds_Å": {"C1–Si5": 2.41, "Si5–O6": 1.73, "O6–C7": 1.5, "C7–C8": 1.52, "C7–C12": 1.5, "C12–C14": 1.42, "C14–C15": 1.5, "C14–O19": 1.32}, "bader_charge_e": -0.4, "bader_charges_e": {"C1": -0.33, "Si5": 1.3, "O6": -1.23, "C7": 0.21, "C8": 0.02, "C12": -0.12, "C14": 0.63, "C15": -0.0, "O19": -1.07}, "work_function_eV": {"clean": 5.3, "with_it": 4.29}, "d_band_centre_of_the_bonded_atoms_when_clean_eV": -1.46, "largest_move_of_a_slab_atom_Å": 0.2, "wavenumbers_cm-1": "222i 92 105 114 122 135 184 199 203 212 255 259 274 288 304 320 345 361 413 457 484 560 580 588 679 708 715 794 875 918 974 980 1003 1036 1151 1155 1180 1305 1335 1338 1352 1354 1383 1397 1420 1422 1440 2718 2736 2892 2892 2932 2963 2989 3014 3028 3038", "structure_Å": "C1 0.00 0.00 2.30; H2 0.72 0.00 3.14; H3 -0.30 1.07 2.20; H4 -0.90 -0.55 2.62; Si5 1.09 -2.07 1.74; O6 -0.22 -3.08 2.22; C7 0.02 -4.56 2.11; C8 0.95 -5.00 3.22; H9 0.53 -4.71 4.20; H10 1.95 -4.55 3.11; H11 1.06 -6.09 3.19; C12 -1.38 -5.09 2.19; H13 -2.10 -4.44 2.69; C14 -1.65 -6.48 2.26; C15 -2.94 -6.98 2.83; H16 -2.73 -7.49 3.79; H17 -3.69 -6.19 2.98; H18 -3.38 -7.79 2.19; O19 -0.72 -7.40 2.07; Ru(s) 0.70 -0.38 0.17; Ru(s) 2.25 -2.88 -0.02; Ru(s) -0.65 -2.82 0.00; Ru(s) 0.74 -5.10 0.09; Ru(s) -1.98 -5.18 0.05; Ru(s) -0.58 -7.51 0.02"}}, "run_times": ["a search for a fragment's poses with the learned potential PET-MAD (83 atoms): 896 s on 16 vCPUs (Intel Xeon).", "a search for a step's saddles with the learned potential PET-MAD (83 atoms): 764 s on 16 vCPUs (AMD EPYC).", "rev-vdW-DF2 search for a saddle and its ends in our DFT code, with the learned potential PET-MAD choosing the steps, 2 runs (83 atoms): 510 to 2,621 s each on 16 vCPUs (AMD EPYC, Intel Xeon).", "rev-vdW-DF2 relaxation of a slab in our DFT code (64 atoms): 29 s on 16 vCPUs (AMD EPYC).", "rev-vdW-DF2 single point on a slab in our DFT code, with a search for lower electronic states, 3 runs (64 to 83 atoms): 18 to 976 s each on 16 vCPUs (AMD EPYC, Intel Xeon).", "r²SCAN+rVV10 single point on a slab in our DFT code, with a search for lower electronic states, 2 runs (64 to 83 atoms): 115 to 166 s each on 16 vCPUs (AMD EPYC).", "optB88-vdW single point on a slab in our DFT code, with a search for lower electronic states, 2 runs (64 to 83 atoms): 35 to 73 s each on 16 vCPUs (AMD EPYC).", "RPBE single point on a slab in our DFT code, with a search for lower electronic states, 2 runs (64 to 83 atoms): 31 to 108 s each on 16 vCPUs (AMD EPYC, Intel Xeon).", "searches for saddles and their ends with a learned potential, and not DFT (83 atoms): 21 s on one shared H100.", "rev-vdW-DF2 force constants of an adsorbate by finite differences in our DFT code, 4 runs (83 atoms): 337 to 853 s each on 16 vCPUs (AMD EPYC, Intel Xeon)."]}